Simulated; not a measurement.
{"material": "amorphous As₂₇Ge₂₃Te₃₆Se₁₄", "family": "selector and phase-change alloys", "design": {"base": "Te", "second": "Ge", "second_percent": 23, "third": "Se", "third_percent": 14, "fourth": "As", "fourth_percent": 27}, "nominal_atomic_percent": {"As": 27.0, "Ge": 23.0, "Se": 14.0, "Te": 36.0}, "method": "One cell of this glass, which learned potentials quenched from the melt and DFT then relaxed. One cell's values scatter about the glass's. The melts were cooled under a load, which was chosen to bring six trial glasses near their measured densities. So fast a quench leaves more disorder than a real glass has, and the composition may really crystallise or unmix. VASP then calculated the cells in r²SCAN+rVV10 at one k-point, without spin. A cell counts as relaxed if no force is over 0.15 eV/Å. A learned potential proposes how the ions follow a strain or a field, and directions in which it slides are pinned. That can leave one cell's modulus a fifth too high. The moduli are Voigt's averages, an upper bound. Neighbours are counted within 0.4 Å of the sum of their covalent radii but not across four-membered rings, and their means are over the atoms. The mean bond length averages each kind of bond's median. The formation energy is from the elements' crystals and molecules, whose runs had their own cutoff and k-meshes, with no correction. The electrons' responses are plain r²SCAN's. The spectrum is of independent electrons on a finer mesh, with the empty bands raised by HSE06's shift. Tauc's line is fitted where α is 100,000 to 400,000 per cm. The index is at 1550 nm, from that spectrum alone. The index leaves out the defects' absorption, below the Tauc gap or under 0.25 eV in r²SCAN. A nearly gapless cell's index can be a fifth from the others'.", "check_against_measurements": {"summary": "Against measurements on chalcogenide films and glasses, this method's mean error, and its root-mean-square error in a change, were: density 3% low and 4% (32 cases, and 1 with no value); Young's modulus 14% low and 20% (32 cases); index 7% high and 11% (18 cases); dielectric constant κ 4% high and 24% (8 cases, and 2 with no value); Tauc gap 22% low and 29% (27 cases). Over amorphous materials of all sorts, they were 1% high and 2% for 50 bond lengths, and 1% high and 13% for 53 coordination numbers. Between like materials the Tauc gap did no better than predicting no change. There were too few cases to judge dielectric constant κ. No formation energy or thermal conductivity was compared.", "properties": {"density": {"bar": "met", "least_change_taken_as_resolved": "10%"}, "Young's modulus": {"bar": "missed, with an error in a change of 20%, against a bar of 13% and 44% for predicting no change", "least_change_taken_as_resolved": "22%"}, "refractive index": {"bar": "missed, with an error in a change of 11%, against a bar of 3.5% and 22% for predicting no change", "least_change_taken_as_resolved": "13%"}, "mean bond length": {"bar": "missed, with an error in a change of 2.7% among films, against a bar of 2% and 22% for predicting no change", "least_change_taken_as_resolved": "4%"}, "mean coordination number": {"bar": "missed, with an error in a change of 13% (15% among films), against a bar of 10% and 69% for predicting no change", "least_change_taken_as_resolved": "17%"}}, "failed": {"Tauc gap, between like materials": "an error in a change of 29%, against a bar of 9% and 24% for predicting no change"}}, "atoms_in_the_cell": {"As": 26, "Ge": 22, "Se": 14, "Te": 35}, "density_g_per_cm3": 4.995, "youngs_modulus_gpa": 19.821, "mean_coordination": 2.68, "mean_bond_length_angstrom": 2.559, "formation_energy_ev_per_atom": 0.026, "static_dielectric_constant": 15.572, "refractive_index": 3.571, "tauc_gap_ev": 0.915, "bulk_modulus_gpa": 15.676, "shear_modulus_gpa": 7.687, "electronic_dielectric_constant": 11.178, "hse06_gap_between_levels_at_gamma_ev": 1.081, "failures": [], "structure_from_the_learned_potential": {"cubic_cell_side_angstrom": 14.385, "positions_angstrom": {"As": [[8.034, 12.543, 1.788], [3.662, 7.595, 8.089], [3.434, 0.467, 9.363], [14.311, 1.431, 10.68], [0.857, 0.985, 5.337], [10.843, 13.852, 8.405], [10.504, 3.017, 0.115], [0.81, 10.836, 1.799], [8.425, 5.83, 4.373], [2.326, 1.445, 11.353], [3.649, 9.0, 1.763], [0.508, 1.785, 7.626], [13.272, 9.952, 5.215], [5.731, 8.498, 11.07], [7.389, 1.168, 14.341], [4.26, 9.628, 9.402], [5.951, 6.73, 7.686], [12.903, 4.998, 12.253], [0.568, 6.355, 12.828], [2.587, 5.983, 9.631], [13.861, 13.035, 13.436], [11.531, 7.075, 12.654], [0.873, 7.51, 10.658], [2.588, 2.61, 4.682], [12.301, 4.706, 0.258], [13.523, 8.26, 13.634]], "Ge": [[12.631, 2.882, 7.517], [0.149, 9.008, 3.278], [4.293, 0.852, 4.605], [6.607, 1.414, 5.208], [4.082, 2.511, 1.046], [7.613, 11.102, 8.924], [14.123, 3.412, 1.317], [6.424, 5.326, 9.681], [7.473, 4.089, 2.845], [9.896, 11.008, 5.713], [10.324, 6.88, 8.607], [3.136, 9.513, 5.473], [14.138, 13.494, 9.803], [10.391, 7.209, 1.667], [6.671, 3.346, 6.743], [1.562, 12.858, 6.046], [13.552, 2.295, 4.156], [3.943, 8.959, 12.74], [0.502, 6.972, 6.8], [12.009, 12.374, 0.594], [9.018, 10.298, 1.339], [7.636, 13.786, 6.254]], "Se": [[1.869, 9.478, 11.612], [13.086, 13.328, 7.676], [13.37, 1.252, 2.024], [4.003, 13.408, 6.1], [9.96, 9.165, 3.191], [13.203, 11.943, 2.621], [5.122, 5.096, 6.115], [10.584, 5.501, 3.45], [8.111, 1.846, 3.451], [14.346, 4.428, 3.471], [5.822, 10.196, 7.643], [11.045, 1.803, 8.955], [9.709, 10.416, 8.123], [11.59, 2.684, 5.368]], "Te": [[1.908, 3.418, 14.276], [7.401, 13.736, 8.871], [7.015, 12.998, 13.714], [2.061, 12.628, 9.044], [0.867, 9.806, 7.004], [10.005, 3.278, 11.956], [7.288, 11.573, 4.99], [12.91, 11.816, 11.327], [5.377, 2.362, 13.178], [12.426, 7.584, 5.89], [13.253, 7.29, 1.729], [10.237, 13.934, 1.75], [2.721, 13.652, 12.827], [13.046, 1.087, 12.917], [10.223, 13.847, 5.835], [3.949, 0.128, 2.105], [8.569, 6.363, 10.684], [6.037, 8.619, 2.862], [12.704, 5.197, 8.692], [4.868, 4.384, 2.686], [10.75, 10.438, 13.806], [6.358, 2.747, 9.216], [11.751, 8.382, 10.407], [8.866, 0.693, 12.263], [3.726, 7.017, 0.027], [7.304, 8.548, 0.417], [2.592, 11.583, 3.619], [4.162, 10.938, 0.016], [7.447, 10.445, 11.431], [4.424, 5.447, 11.416], [1.976, 7.375, 4.259], [4.946, 13.457, 11.029], [8.95, 4.524, 6.599], [8.349, 4.522, 0.422], [2.345, 3.652, 7.108]]}}, "structure_relaxed_by_dft": {"cubic_cell_side_angstrom": 14.472, "positions_angstrom": {"As": [[8.194, 12.642, 1.917], [3.628, 7.701, 8.163], [3.424, 0.377, 9.48], [14.381, 1.313, 10.775], [0.895, 1.128, 5.383], [10.857, 13.97, 8.339], [10.738, 3.028, 0.098], [0.946, 10.82, 1.897], [8.508, 5.866, 4.311], [2.274, 1.28, 11.502], [3.733, 8.872, 1.794], [0.514, 1.875, 7.678], [13.158, 10.037, 5.266], [5.767, 8.557, 10.979], [7.568, 1.185, 14.352], [4.244, 9.759, 9.442], [5.887, 6.773, 7.8], [13.071, 5.201, 12.319], [0.581, 6.606, 12.939], [2.455, 6.147, 9.705], [14.027, 12.827, 13.399], [11.542, 7.172, 12.752], [0.904, 7.796, 10.779], [2.638, 2.803, 4.794], [12.467, 4.787, 0.218], [13.517, 8.46, 13.666]], "Ge": [[12.685, 2.945, 7.529], [0.071, 9.082, 3.399], [4.267, 0.964, 4.596], [6.602, 1.47, 5.18], [4.1, 2.543, 1.008], [7.659, 11.156, 8.896], [14.277, 3.483, 1.251], [6.285, 5.276, 9.774], [7.591, 4.088, 2.781], [9.871, 11.162, 5.637], [10.004, 6.901, 8.846], [2.997, 9.602, 5.723], [14.176, 13.519, 9.74], [10.564, 7.348, 1.691], [6.651, 3.433, 6.676], [1.601, 13.003, 5.968], [13.68, 2.393, 4.125], [4.132, 8.987, 12.825], [0.265, 7.136, 7.032], [12.162, 12.335, 0.541], [9.161, 10.364, 1.543], [7.607, 13.901, 6.253]], "Se": [[2.0, 9.639, 11.906], [13.104, 13.511, 7.589], [13.566, 1.322, 2.01], [4.016, 13.622, 6.114], [10.341, 9.31, 3.315], [13.436, 12.062, 2.562], [5.126, 5.22, 6.093], [10.684, 5.547, 3.435], [8.157, 1.836, 3.418], [14.466, 4.526, 3.409], [5.774, 10.365, 7.629], [10.978, 1.849, 8.856], [9.748, 10.495, 8.043], [11.708, 2.702, 5.34]], "Te": [[1.955, 3.521, 14.278], [7.455, 13.786, 8.881], [7.221, 13.035, 13.911], [2.03, 12.663, 8.974], [0.635, 10.0, 7.105], [10.546, 3.048, 11.984], [7.211, 11.648, 5.04], [13.045, 11.717, 11.222], [5.42, 2.227, 13.25], [12.31, 7.701, 6.14], [13.439, 7.394, 1.672], [10.48, 13.905, 1.869], [2.717, 13.552, 12.919], [12.979, 0.742, 12.886], [10.202, 14.003, 5.768], [3.786, 0.2, 2.131], [8.438, 6.098, 10.951], [6.026, 8.576, 3.101], [12.552, 5.272, 8.7], [4.982, 4.393, 2.672], [10.721, 10.448, 13.928], [6.306, 2.751, 9.134], [11.651, 8.383, 10.439], [9.078, 0.641, 12.306], [4.12, 6.972, 14.426], [7.535, 8.429, 0.815], [2.73, 11.605, 3.668], [4.392, 10.857, 0.168], [7.512, 10.446, 11.404], [4.246, 5.321, 11.448], [1.862, 7.475, 4.494], [4.953, 13.418, 11.118], [8.984, 4.517, 6.55], [8.528, 4.485, 0.355], [2.348, 3.767, 7.249]]}}, "run_times": ["melt and quench on a learned NEP in LAMMPS, and an anneal on PET-MAD-S 1.6, 6 runs (97 to 103 atoms): 949 to 1,176 s each on 4 vCPUs (AMD EPYC).", "r²SCAN+rVV10 relaxation in VASP, 6 runs (97 to 103 atoms): 296 to 620 s each on 16 vCPUs (AMD EPYC, Intel Xeon).", "r²SCAN response to a field in VASP, 3 runs (97 to 103 atoms): 1,101 to 1,966 s each on 16 vCPUs (AMD EPYC, Intel Xeon).", "r²SCAN+rVV10 force constants in VASP, 3 runs (97 to 103 atoms): 443 to 1,012 s each on 16 vCPUs (AMD EPYC, Intel Xeon).", "r²SCAN+rVV10 elastic constants in VASP, 6 runs (97 to 103 atoms): 611 to 1,715 s each on 16 vCPUs (AMD EPYC).", "HSE06 levels in VASP, 4 runs (97 to 103 atoms): 135 to 239 s each on 16 vCPUs (AMD EPYC, Intel Xeon).", "r²SCAN optical spectrum in VASP, 4 runs (97 to 103 atoms): 422 to 830 s each on 16 vCPUs (AMD EPYC).", "r²SCAN response to a field in VASP, with no result: 95 s on 16 vCPUs (AMD EPYC)."]}